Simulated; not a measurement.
{"material": "amorphous Ag₁₇Te₆₀Se₂₃", "family": "selector and phase-change alloys", "design": {"base": "Te", "second": "Ag", "second_percent": 17, "third": "Se", "third_percent": 23, "fourth": null, "fourth_percent": 0}, "nominal_atomic_percent": {"Ag": 17.0, "Se": 23.0, "Te": 60.0}, "method": "One cell of this glass, which learned potentials quenched from the melt and DFT then relaxed. One cell's values scatter about the glass's. The melts were cooled under a load, which was chosen to bring six trial glasses near their measured densities. So fast a quench leaves more disorder than a real glass has, and the composition may really crystallise or unmix. VASP then calculated the cells in r²SCAN+rVV10 at one k-point, without spin. A cell counts as relaxed if no force is over 0.15 eV/Å. A learned potential proposes how the ions follow a strain or a field, and directions in which it slides are pinned. That can leave one cell's modulus a fifth too high. The moduli are Voigt's averages, an upper bound. Neighbours are counted within 0.4 Å of the sum of their covalent radii but not across four-membered rings, and their means are over the atoms. The mean bond length averages each kind of bond's median. The formation energy is from the elements' crystals and molecules, whose runs had their own cutoff and k-meshes, with no correction. The electrons' responses are plain r²SCAN's. The spectrum is of independent electrons on a finer mesh, with the empty bands raised by HSE06's shift. Tauc's line is fitted where α is 100,000 to 400,000 per cm. The index is at 1550 nm, from that spectrum alone. The index leaves out the defects' absorption, below the Tauc gap or under 0.25 eV in r²SCAN. A nearly gapless cell's index can be a fifth from the others'.", "check_against_measurements": {"summary": "Against measurements on chalcogenide films and glasses, this method's mean error, and its root-mean-square error in a change, were: density 3% low and 4% (32 cases, and 1 with no value); Young's modulus 14% low and 20% (32 cases); index 7% high and 11% (18 cases); dielectric constant κ 4% high and 24% (8 cases, and 2 with no value); Tauc gap 22% low and 29% (27 cases). Over amorphous materials of all sorts, they were 1% high and 2% for 50 bond lengths, and 1% high and 13% for 53 coordination numbers. Between like materials the Tauc gap did no better than predicting no change. There were too few cases to judge dielectric constant κ. No formation energy or thermal conductivity was compared.", "properties": {"density": {"bar": "met", "least_change_taken_as_resolved": "10%"}, "Young's modulus": {"bar": "missed, with an error in a change of 20%, against a bar of 13% and 44% for predicting no change", "least_change_taken_as_resolved": "22%"}, "refractive index": {"bar": "missed, with an error in a change of 11%, against a bar of 3.5% and 22% for predicting no change", "least_change_taken_as_resolved": "13%"}, "mean bond length": {"bar": "missed, with an error in a change of 2.7% among films, against a bar of 2% and 22% for predicting no change", "least_change_taken_as_resolved": "4%"}, "mean coordination number": {"bar": "missed, with an error in a change of 13% (15% among films), against a bar of 10% and 69% for predicting no change", "least_change_taken_as_resolved": "17%"}}, "failed": {"Tauc gap, between like materials": "an error in a change of 29%, against a bar of 9% and 24% for predicting no change"}}, "atoms_in_the_cell": {"Ag": 16, "Se": 22, "Te": 58}, "density_g_per_cm3": 6.272, "youngs_modulus_gpa": 30.264, "mean_coordination": 3.229, "mean_bond_length_angstrom": 2.81, "formation_energy_ev_per_atom": 0.056, "bulk_modulus_gpa": 26.912, "shear_modulus_gpa": 11.529, "failures": [], "structure_from_the_learned_potential": {"cubic_cell_side_angstrom": 14.115, "positions_angstrom": {"Ag": [[3.001, 6.104, 6.886], [7.749, 12.571, 9.97], [2.506, 4.088, 4.823], [0.159, 11.255, 13.258], [9.067, 4.909, 8.616], [5.182, 7.067, 13.431], [0.998, 1.583, 8.069], [2.576, 8.3, 2.807], [2.836, 2.4, 11.114], [12.349, 12.61, 9.677], [5.157, 2.986, 5.404], [8.305, 7.093, 11.205], [10.789, 3.385, 12.474], [0.066, 0.201, 1.437], [4.983, 11.827, 0.354], [9.593, 10.379, 5.784]], "Se": [[0.822, 0.826, 12.027], [10.354, 6.051, 12.843], [6.036, 0.938, 2.492], [7.022, 4.777, 11.725], [1.511, 7.491, 5.177], [11.615, 3.894, 8.411], [12.009, 8.321, 4.333], [8.454, 0.159, 6.926], [7.726, 0.85, 13.142], [2.727, 5.712, 13.511], [4.635, 0.535, 10.995], [9.233, 3.76, 2.597], [7.886, 9.003, 7.642], [0.916, 3.623, 9.917], [8.884, 8.888, 3.727], [1.571, 13.416, 13.623], [3.592, 10.574, 4.149], [11.295, 8.876, 9.011], [12.044, 13.52, 5.633], [4.425, 13.688, 7.627], [12.654, 10.608, 11.42], [7.588, 8.448, 13.654]], "Te": [[4.764, 4.251, 9.661], [1.698, 12.065, 6.953], [9.03, 9.562, 10.12], [13.14, 5.92, 8.105], [13.481, 12.424, 3.383], [10.027, 0.142, 9.589], [4.544, 4.22, 2.942], [4.617, 8.148, 10.666], [8.649, 2.95, 10.656], [13.787, 9.4, 5.804], [8.77, 6.514, 0.712], [7.402, 12.225, 5.438], [11.616, 13.404, 13.994], [12.172, 8.852, 1.723], [3.854, 9.285, 0.355], [6.543, 6.544, 8.813], [10.848, 5.376, 3.855], [10.205, 7.224, 7.214], [10.545, 9.872, 12.681], [0.758, 10.4, 1.718], [6.193, 11.188, 7.773], [4.596, 0.265, 5.137], [3.233, 3.288, 7.483], [13.131, 6.465, 0.553], [11.995, 0.866, 11.518], [3.707, 3.309, 13.594], [5.112, 6.964, 3.104], [12.467, 1.644, 7.2], [5.431, 0.458, 14.101], [12.944, 2.445, 4.374], [5.444, 7.184, 5.903], [6.391, 9.911, 3.711], [9.018, 12.495, 12.936], [13.599, 4.304, 11.956], [7.573, 3.878, 6.306], [3.65, 12.17, 10.937], [0.985, 13.259, 9.45], [8.29, 13.725, 2.716], [7.628, 11.281, 1.406], [9.093, 1.921, 5.094], [1.476, 5.848, 1.729], [2.576, 6.445, 9.683], [8.35, 6.469, 4.809], [6.472, 4.599, 0.131], [2.404, 1.945, 2.185], [12.711, 6.721, 10.814], [10.914, 11.788, 2.465], [13.237, 2.769, 1.39], [3.057, 9.855, 7.847], [0.047, 5.271, 4.78], [11.728, 11.409, 7.11], [1.574, 1.266, 4.839], [0.895, 8.861, 9.311], [2.292, 9.451, 12.101], [10.548, 2.075, 0.973], [6.192, 11.083, 11.823], [6.362, 0.84, 8.997], [2.954, 12.306, 2.406]]}}, "structure_relaxed_by_dft": {"cubic_cell_side_angstrom": 14.221, "positions_angstrom": {"Ag": [[2.961, 6.232, 6.932], [7.828, 12.681, 10.051], [2.615, 4.141, 4.899], [0.138, 11.074, 13.441], [9.125, 5.032, 8.734], [5.2, 7.114, 13.761], [1.245, 1.695, 8.439], [2.626, 8.33, 2.624], [2.72, 2.273, 11.054], [12.362, 12.675, 9.695], [5.234, 3.159, 5.373], [8.408, 7.193, 11.239], [10.825, 3.396, 12.624], [14.048, 13.943, 1.579], [4.963, 11.992, 0.43], [9.767, 10.51, 5.618]], "Se": [[0.669, 0.782, 12.21], [10.363, 6.026, 12.896], [6.243, 1.182, 2.518], [7.082, 4.884, 11.71], [1.642, 7.486, 4.993], [11.792, 4.226, 7.81], [12.13, 8.348, 4.377], [8.559, 0.158, 7.101], [7.751, 0.755, 13.194], [2.836, 5.911, 13.43], [4.611, 0.529, 11.101], [9.424, 3.688, 2.668], [7.932, 9.104, 7.66], [0.917, 3.818, 10.12], [8.943, 8.847, 3.659], [1.355, 13.426, 13.75], [3.746, 10.686, 4.26], [11.328, 8.797, 9.071], [12.108, 13.586, 5.864], [4.338, 13.848, 7.628], [12.739, 10.774, 11.502], [7.55, 8.374, 13.816]], "Te": [[4.839, 4.369, 9.656], [1.604, 12.505, 6.917], [9.137, 9.709, 10.196], [13.467, 6.136, 8.311], [13.371, 12.475, 3.787], [10.169, 0.179, 9.62], [4.539, 4.278, 2.858], [4.754, 8.387, 10.629], [8.783, 3.117, 10.713], [14.124, 9.321, 5.74], [8.815, 6.459, 0.684], [7.458, 12.248, 5.653], [11.444, 13.289, 0.075], [12.358, 8.905, 1.794], [3.883, 9.428, 0.331], [6.559, 6.875, 8.774], [10.969, 5.509, 3.704], [10.178, 7.216, 7.287], [10.634, 9.899, 12.709], [0.715, 10.461, 1.827], [6.254, 11.24, 7.995], [4.778, 0.355, 5.199], [3.291, 3.382, 7.509], [13.198, 6.468, 0.592], [11.815, 0.785, 11.86], [3.639, 3.491, 13.505], [5.193, 7.008, 2.997], [12.904, 1.955, 7.317], [5.514, 0.529, 0.11], [13.198, 2.381, 4.406], [5.471, 7.061, 5.899], [6.442, 9.873, 3.969], [8.885, 12.516, 13.092], [13.737, 4.348, 12.174], [7.725, 3.854, 6.313], [3.589, 12.313, 10.942], [0.943, 13.409, 9.548], [8.32, 13.785, 2.854], [7.526, 11.361, 1.662], [9.266, 1.856, 5.231], [1.411, 5.828, 1.67], [2.778, 6.613, 9.675], [8.442, 6.446, 4.716], [6.434, 4.525, 14.21], [2.479, 1.985, 2.039], [12.844, 6.762, 10.967], [10.868, 11.762, 2.734], [13.675, 2.472, 1.39], [2.555, 9.937, 7.436], [0.168, 5.245, 4.532], [11.842, 11.336, 7.206], [1.765, 1.277, 4.729], [0.87, 9.017, 9.475], [2.272, 9.483, 12.197], [10.768, 2.199, 1.003], [6.103, 11.282, 12.104], [6.307, 0.799, 9.088], [3.058, 12.361, 2.496]]}}, "run_times": ["melt and quench on the learned potential PET-MAD-S 1.6 (with VASP's single points, to correct its pressure), 6 runs (96 to 104 atoms): 3,071 to 4,543 s each on 4 vCPUs (AMD EPYC).", "r²SCAN+rVV10 relaxation in VASP, 6 runs (96 to 104 atoms): 688 to 2,234 s each on 16 vCPUs (AMD EPYC, Intel Xeon).", "a step, with no result, 4 runs: 71 to 142 s each on 16 vCPUs (AMD EPYC, Intel Xeon).", "r²SCAN+rVV10 elastic constants in VASP, 6 runs (96 to 104 atoms): 1,048 to 1,919 s each on 16 vCPUs (AMD EPYC, Intel Xeon).", "HSE06 levels in VASP, 4 runs (96 to 104 atoms): 177 to 362 s each on 16 vCPUs (AMD EPYC, Intel Xeon).", "r²SCAN optical spectrum in VASP, 4 runs (96 to 104 atoms): 457 to 1,277 s each on 16 vCPUs (AMD EPYC, Intel Xeon)."]}